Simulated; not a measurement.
{"material": "amorphous SiO₂/largely crystalline HfO₂ with an oxide layer of 75% Dy and 25% Ce", "family": "dipole layers between amorphous silica and largely crystalline hafnia", "design": {"dopant": "Ce", "codopant": "Dy", "share": 75}, "added_cations_1e14_per_cm2": {"Ce": 1.81, "Dy": 5.44}, "method": "Learned potentials made this structure. NEP89 quenched the two films, and PET-MAD relaxed them, and then, with every mass set to 25 u, melted the middle of the stack at 5000 K, held it at 3200 K for 4.5 ps, cooled it to 1400 K in 9 ps and then to 100 K, and relaxed it. r²SCAN in our DFT code at 500 eV (PAW, Γ point, dipole correction) then relaxed it for up to 12 steps, towards 0.12 eV/Å. Atoms tagged 0 stayed where the potentials put them, and those tagged 2 moved as one body. The undoped stacks' and crystalline oxides' values were calculated beforehand in our DFT code, with the same PAW files. A threshold shift is the vacuum step of a blank, which is the same stack with a layer of HfO₂, less this stack's. The learned potential is poor for open 4f shells, so it melted Y in place of Dy, and only the DFT relaxation tells the two apart. There Dy is trivalent, with its 4f electrons held in the core, so their levels are left out of the gap.", "check_against_measurements": "This method missed its check: for six elements, differences between mean shifts were 0.32 V off, where 0.25 was allowed and predicting no change gives 0.44. That supports a large change's direction, and not its size. The other quantities are unchecked. No measured shift was compared for Ce. Measured with Dy alone, in other stacks: about −0.25 V from a 1 nm cap, of which an unknown share reached the interface (Van Elshocht et al., Journal of Vacuum Science and Technology B 27, 209, 2009).", "limits": "There is no silicon channel, gate metal or fixed charge, and the layer was put at the interface by hand. The potentials have no explicit long-range electrostatics. PET-MAD's energies favour large dipoles more than r²SCAN's do, so it probably exaggerates differences between layers. The slab's free faces can set its gap. The melt's height is fixed by an assumed volume for each oxide, which the added thickness mostly repeats.", "note": "This is one small glass. Its step scatters from glass to glass by 0.6 to 1.2 V, depending on the layer, so only the mean of many is a prediction. A state's shares are as our DFT code divides it among the atoms, and another division would give other shares.", "caution": "Some of these results are doubtful; see the notes after them.", "zero_of_the_shifts": "The blank only adds HfO₂ to HfO₂, which should shift nothing, yet its vacuum step lies 0.26 ± 0.05 V from that of the stack with no layer, for an unknown cause. So the zero of these shifts is unsure by about that much, and those from the blank were mostly more negative than the measured ones.", "threshold_shift_of_all_cells_V": {"mean": -0.515, "standard_error": 0.065, "cells": 123, "mean_from_the_stack_with_no_layer": -0.246}, "r2SCAN": {"vacuum_step_hafnia_less_silica_eV": -0.135, "slab_gap_eV": 0.459, "highest_filled_state_shares": {"Si": 0.0, "O": 0.94, "Hf": 0.03, "Ce": 0.01, "Dy": 0.02}, "lowest_empty_state_shares": {"Si": 0.0, "O": 0.05, "Hf": 0.0, "Ce": 0.95, "Dy": 0.0}, "threshold_shift_V": -1.106, "largest_force_left_eV_per_angstrom": 0.109, "dopants": {"Ce": {"effective_coordination_number": 5.81, "oxygen_bond_angstrom": 2.282, "share_of_its_oxygens_on_Si": 0.42, "share_of_its_oxygens_on_Hf": 0.58}, "Dy": {"effective_coordination_number": 5.19, "oxygen_bond_angstrom": 2.274, "share_of_its_oxygens_on_Si": 0.48, "share_of_its_oxygens_on_Hf": 0.48}}, "Si_O_Si_bridges": 42, "oxygens_on_one_Si": 12, "O_O_bonds": 0}, "structure_from_the_learned_potentials": {"cell_angstrom": [10.5, 10.5, 29.0], "elements": "Si Si O O O O Si Si O Si Si Si O O Si O O O O O Si Si Si O Si Si O O Si Si O Si O O O O O Si Si O O O O O O O O O O O Si O Si O O O Si O O O Si O O O O O O O O Si Si O O O O O Hf Hf Hf O O O Hf O O O O O Hf O Hf O Hf O O O O Hf O O Hf O Hf Hf Hf O O Hf Hf O Hf O O O O O Hf O O O O O Hf Hf Hf O Hf O Hf O O O O O O Hf O O O O O Hf O Hf Ce Dy Ce O O Dy O Dy O Dy O O O Dy O O O Dy O O O", "tags": "111011101000100000101010100111110001000011100110010010100101111001100101112111111212122221212121122212221112112222121112212121122211112222221121111111111111111111111", "positions_angstrom": [[5.788, 1.275, 12.68], [8.358, 0.846, 9.075], [1.814, 5.593, 9.432], [2.651, 1.291, 7.115], [5.226, 0.708, 14.102], [6.046, 7.935, 12.391], [5.111, 6.98, 11.349], [8.625, 1.405, 6.006], [8.182, 9.42, 12.849], [2.862, 2.906, 7.046], [1.826, 6.92, 8.399], [10.411, 3.842, 5.956], [4.091, 6.169, 12.268], [6.499, 3.457, 7.279], [7.624, 4.631, 7.323], [4.256, 3.054, 6.124], [7.015, 5.874, 6.499], [8.949, 10.359, 5.583], [8.935, 7.282, 14.175], [7.37, 8.236, 5.458], [10.053, 2.057, 10.258], [3.783, 0.12, 7.153], [2.024, 3.978, 9.637], [3.461, 9.398, 6.122], [7.016, 9.112, 11.741], [7.291, 8.768, 8.664], [8.755, 1.414, 7.649], [9.013, 4.176, 13.709], [7.5, 3.806, 13.129], [7.614, 5.284, 10.485], [6.247, 0.042, 11.684], [3.392, 5.547, 13.643], [2.096, 7.242, 5.253], [6.136, 8.044, 7.774], [7.091, 1.838, 5.52], [3.588, 3.878, 13.56], [9.135, 4.276, 6.869], [0.604, 6.722, 5.74], [6.324, 7.329, 6.31], [3.176, 3.6, 8.504], [2.464, 1.561, 13.069], [0.019, 1.844, 11.768], [8.416, 2.221, 9.997], [7.843, 4.937, 8.887], [9.776, 2.42, 5.374], [7.463, 8.459, 10.286], [1.811, 8.242, 9.32], [1.421, 3.504, 6.539], [3.222, 7.095, 7.575], [8.928, 5.982, 11.084], [3.409, 7.758, 6.097], [8.639, 8.682, 7.705], [9.501, 8.662, 13.55], [4.869, 7.239, 5.588], [4.31, 8.012, 10.363], [10.0, 7.893, 5.475], [8.78, 8.806, 6.056], [2.628, 9.969, 11.035], [7.026, 10.352, 8.912], [6.156, 6.095, 10.509], [3.286, 2.803, 12.372], [4.324, 6.008, 14.907], [0.596, 3.105, 9.51], [5.224, 0.85, 6.928], [3.758, 9.966, 8.614], [7.325, 4.061, 11.533], [2.582, 3.571, 11.111], [0.204, 5.249, 5.119], [0.657, 6.54, 7.357], [3.168, 9.052, 9.825], [5.748, 2.313, 6.407], [9.887, 0.424, 9.705], [5.843, 9.447, 20.209], [8.753, 4.293, 18.046], [7.875, 2.486, 23.875], [0.943, 4.457, 18.147], [7.483, 5.956, 18.42], [4.779, 4.249, 19.746], [4.928, 7.596, 19.787], [6.997, 5.806, 16.425], [3.568, 4.637, 17.994], [2.625, 5.99, 23.869], [9.99, 7.813, 19.653], [10.316, 2.488, 23.818], [10.396, 9.801, 14.293], [7.877, 5.984, 23.87], [2.618, 9.489, 23.873], [10.27, 7.741, 21.861], [9.021, 7.737, 23.448], [0.891, 7.634, 18.172], [6.434, 9.485, 22.348], [0.921, 2.523, 20.124], [9.022, 0.734, 23.45], [0.952, 5.98, 20.245], [7.547, 4.232, 22.059], [3.649, 5.937, 20.16], [4.016, 2.38, 16.516], [3.768, 0.736, 23.448], [5.02, 0.735, 21.863], [7.55, 0.733, 22.062], [10.488, 0.462, 16.199], [5.021, 7.734, 21.861], [3.768, 7.738, 23.445], [3.771, 4.237, 23.45], [10.063, 0.876, 19.683], [6.166, 7.616, 18.261], [7.198, 2.705, 16.293], [1.185, 5.99, 22.342], [7.454, 9.2, 17.847], [8.954, 5.99, 19.957], [6.435, 5.984, 22.347], [7.548, 7.737, 22.06], [5.02, 4.236, 21.865], [10.272, 0.736, 21.862], [8.9, 9.656, 19.501], [10.317, 5.989, 23.815], [2.226, 6.069, 18.691], [8.853, 2.537, 20.043], [3.753, 2.512, 19.703], [2.298, 7.741, 22.054], [2.3, 0.74, 22.057], [3.59, 0.124, 18.618], [6.434, 2.482, 22.348], [7.532, 2.55, 18.44], [1.182, 9.49, 22.343], [6.224, 2.495, 20.193], [5.081, 0.796, 19.706], [10.312, 9.49, 23.818], [1.185, 2.489, 22.345], [2.623, 2.489, 23.874], [6.581, 0.677, 18.232], [9.302, 1.567, 15.004], [1.961, 9.96, 16.213], [3.397, 7.84, 18.506], [5.059, 9.485, 23.816], [9.022, 4.234, 23.446], [5.065, 2.485, 23.822], [5.067, 5.989, 23.821], [7.87, 9.486, 23.881], [2.299, 4.239, 22.059], [6.208, 5.945, 20.186], [10.081, 4.254, 19.715], [10.271, 4.235, 21.86], [2.075, 9.394, 18.206], [0.918, 10.448, 12.153], [9.361, 3.441, 15.936], [2.319, 2.603, 18.011], [0.032, 8.275, 12.338], [6.473, 4.648, 14.034], [5.402, 4.193, 16.057], [9.332, 1.729, 17.731], [6.561, 7.093, 14.845], [4.714, 2.179, 11.881], [3.181, 1.025, 15.148], [8.685, 7.574, 18.048], [6.58, 9.039, 15.931], [6.162, 4.169, 18.273], [7.311, 0.702, 15.308], [0.985, 9.435, 20.147], [1.23, 2.186, 16.048], [1.801, 5.803, 13.577], [10.242, 5.954, 12.788], [8.82, 9.948, 16.588], [7.1, 2.148, 13.212], [0.89, 0.574, 18.18]]}, "structure_after_r2SCAN": {"cell_angstrom": [10.5, 10.5, 29.0], "elements": "Si Si O O O O Si Si O Si Si Si O O Si O O O O O Si Si Si O Si Si O O Si Si O Si O O O O O Si Si O O O O O O O O O O O Si O Si O O O Si O O O Si O O O O O O O O Si Si O O O O O Hf Hf Hf O O O Hf O O O O O Hf O Hf O Hf O O O O Hf O O Hf O Hf Hf Hf O O Hf Hf O Hf O O O O O Hf O O O O O Hf Hf Hf O Hf O Hf O O O O O O Hf O O O O O Hf O Hf Ce Dy Ce O O Dy O Dy O Dy O O O Dy O O O Dy O O O", "tags": "111011101000100000101010100111110001000011100110010010100101111001100101112111111212122221212121122212221112112222121112212121122211112222221121111111111111111111111", "positions_angstrom": [[5.685, 1.253, 12.48], [8.342, 0.852, 9.071], [1.81, 5.608, 9.417], [2.651, 1.291, 7.115], [5.142, 0.629, 13.87], [5.911, 7.922, 12.293], [4.994, 6.956, 11.252], [8.625, 1.405, 6.006], [8.024, 9.455, 12.76], [2.862, 2.906, 7.046], [1.826, 6.92, 8.399], [10.411, 3.842, 5.956], [3.956, 6.122, 12.117], [6.499, 3.457, 7.279], [7.624, 4.631, 7.323], [4.256, 3.054, 6.124], [7.015, 5.874, 6.499], [8.949, 10.359, 5.583], [8.833, 7.279, 13.984], [7.37, 8.236, 5.458], [10.02, 2.117, 10.208], [3.783, 0.12, 7.153], [1.984, 3.992, 9.59], [3.461, 9.398, 6.122], [6.878, 9.103, 11.651], [7.291, 8.768, 8.664], [8.755, 1.414, 7.649], [8.868, 4.158, 13.522], [7.359, 3.762, 12.951], [7.5, 5.304, 10.428], [6.113, 0.017, 11.477], [3.263, 5.537, 13.506], [2.096, 7.242, 5.253], [6.136, 8.044, 7.774], [7.091, 1.838, 5.52], [3.46, 3.862, 13.48], [9.135, 4.276, 6.869], [0.604, 6.722, 5.74], [6.324, 7.329, 6.31], [3.176, 3.6, 8.504], [2.383, 1.51, 12.911], [-0.004, 1.936, 11.712], [8.388, 2.242, 9.954], [7.843, 4.937, 8.887], [9.776, 2.42, 5.374], [7.428, 8.422, 10.257], [1.751, 8.277, 9.259], [1.421, 3.504, 6.539], [3.222, 7.095, 7.575], [8.771, 6.033, 11.057], [3.409, 7.758, 6.097], [8.639, 8.682, 7.705], [9.361, 8.644, 13.329], [4.869, 7.239, 5.588], [4.22, 8.007, 10.288], [10.0, 7.893, 5.475], [8.78, 8.806, 6.056], [2.568, 9.989, 10.994], [7.026, 10.352, 8.912], [6.043, 6.097, 10.397], [3.193, 2.786, 12.284], [4.197, 6.043, 14.738], [0.546, 3.14, 9.413], [5.224, 0.85, 6.928], [3.758, 9.966, 8.614], [7.208, 4.02, 11.36], [2.471, 3.579, 11.066], [0.204, 5.249, 5.119], [0.657, 6.54, 7.357], [3.102, 9.069, 9.791], [5.748, 2.313, 6.407], [9.879, 0.452, 9.71], [5.816, 9.361, 19.727], [8.662, 4.224, 17.672], [7.8, 2.408, 23.445], [0.828, 4.37, 17.698], [7.403, 5.885, 18.041], [4.674, 4.17, 19.346], [4.833, 7.511, 19.361], [6.937, 5.704, 16.07], [3.476, 4.538, 17.584], [2.55, 5.912, 23.439], [9.914, 7.729, 19.252], [10.241, 2.41, 23.388], [10.346, 9.743, 14.02], [7.802, 5.906, 23.44], [2.543, 9.411, 23.443], [10.195, 7.663, 21.432], [8.946, 7.659, 23.018], [0.785, 7.544, 17.743], [6.359, 9.407, 21.918], [0.843, 2.462, 19.702], [8.947, 0.656, 23.02], [0.872, 5.901, 19.806], [7.472, 4.154, 21.629], [3.548, 5.86, 19.732], [3.957, 2.266, 16.216], [3.693, 0.658, 23.018], [4.945, 0.657, 21.434], [7.475, 0.655, 21.632], [10.387, 0.382, 15.886], [4.946, 7.656, 21.431], [3.693, 7.66, 23.015], [3.696, 4.159, 23.02], [9.959, 0.817, 19.296], [6.049, 7.511, 17.819], [7.135, 2.692, 15.946], [1.11, 5.912, 21.912], [7.328, 9.134, 17.551], [8.874, 5.911, 19.567], [6.36, 5.906, 21.917], [7.474, 7.659, 21.63], [4.945, 4.158, 21.435], [10.197, 0.658, 21.432], [8.823, 9.597, 19.136], [10.242, 5.911, 23.385], [2.136, 5.985, 18.249], [8.761, 2.471, 19.655], [3.675, 2.422, 19.309], [2.223, 7.663, 21.624], [2.225, 0.662, 21.627], [3.518, 0.014, 18.208], [6.359, 2.404, 21.918], [7.432, 2.509, 18.058], [1.107, 9.412, 21.913], [6.137, 2.417, 19.772], [5.0, 0.722, 19.28], [10.238, 9.412, 23.388], [1.11, 2.411, 21.915], [2.548, 2.411, 23.444], [6.497, 0.642, 17.786], [9.214, 1.479, 14.669], [1.855, 9.838, 15.858], [3.307, 7.74, 18.072], [4.984, 9.407, 23.386], [8.947, 4.156, 23.016], [4.99, 2.407, 23.392], [4.992, 5.911, 23.391], [7.795, 9.408, 23.451], [2.224, 4.161, 21.629], [6.111, 5.882, 19.77], [10.002, 4.186, 19.306], [10.196, 4.157, 21.43], [1.982, 9.287, 17.836], [0.791, 10.455, 12.022], [9.386, 3.344, 15.665], [2.206, 2.513, 17.655], [-0.16, 8.309, 12.06], [6.265, 4.59, 13.757], [5.277, 4.116, 15.754], [9.276, 1.683, 17.353], [6.362, 7.093, 14.662], [4.614, 2.201, 11.73], [3.141, 0.859, 14.925], [8.575, 7.521, 17.688], [6.436, 9.03, 15.652], [6.071, 4.108, 17.9], [7.21, 0.668, 15.083], [0.92, 9.318, 19.736], [1.151, 2.086, 15.699], [1.677, 5.807, 13.443], [10.094, 5.919, 12.71], [8.71, 9.876, 16.268], [7.009, 2.098, 12.992], [0.814, 0.488, 17.824]]}, "notes_on_the_results": {"known_limit": "Where our DFT code holds a lanthanide's 4f shell in the core, it uses pslibrary's PAW files with an added f projector. That projector was set by agreement with VASP, so a repeat in VASP isn't wholly independent. "}, "run_times": ["melt and quench of 2 cells with the learned potential PET-MAD, 64 runs (165 atoms): 2,135 to 6,013 s each on 4 vCPUs (AMD EPYC, Intel Xeon).", "r²SCAN relaxation in our DFT code, 128 runs (165 atoms): 300 to 4,334 s each on 16 vCPUs (AMD EPYC, Intel Xeon).", "HSE06 single point in our DFT code, 4 runs (165 atoms): 596 to 1,143 s each on 16 vCPUs (AMD EPYC, Intel Xeon)."]}